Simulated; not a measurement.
{"formula": "Ca3La2Ir2", "space_group": "C2/m", "property": "plasma frequency and Fermi velocity", "method": {"name": "r²SCAN", "program": "The DFT code and BoltzTraP2 26.3.1", "known_error": "In our tests on 28 metals, its plasma frequencies missed the measured ones by 13% in the median and were mostly too high, most of all in the magnets Fe and FeSn, at 1.7 and 2.6 times the measured."}, "notes": ["BoltzTraP2 interpolated the bands from 314 irreducible k-points. The sums over the Fermi surface are at 300 K, without spin–orbit coupling. The plasma frequency is Drude's, unscreened. All electrons are taken to have one mean free path λ, which isn't calculated. Correlations that make electrons heavier are left out."], "structure": {"cell": {"a": 13.001, "b": 4.053, "c": 8.581, "beta": 111.72}, "sites": [["Ca", "2a", 0, 0, 0], ["Ca", "4i", 0.1321, 0, 0.4235], ["La", "4i", 0.3267, 0, 0.1861], ["Ir", "4i", 0.313, 0, 0.803]], "relaxed_in": "r²SCAN", "starting_structure": "a calculated one from the Alexandria database"}, "values": {"plasma_frequency_eV": 2.27, "rms_fermi_velocity_1e5_m_per_s": 3.91, "resistivity_times_mean_free_path_1e-16_ohm_m2": 38.8, "lowest_plasma_frequency_eV": 1.95, "highest_plasma_frequency_eV": 2.62, "resistivity_times_mean_free_path_along_best_axis_1e-16_ohm_m2": 28.6, "resistivity_times_mean_free_path_along_worst_axis_1e-16_ohm_m2": 52.4}, "ground_state": {"method": "r²SCAN", "program": "dft", "energy_above_hull_meV_per_atom": 0, "magnetic_order": "none"}, "notes_on_the_results": {"notes": ["The plasma frequency is 2.62 eV at 24° from [101], 2.19 along b and 1.95 along [10−1], with a root mean square of 2.27. On their own k-mesh, these sums have 0.39 states per eV and atom at the Fermi level.", "The resistivity times λ is 28.6 × 10⁻¹⁶ Ω m² at 21° from [101], 42.9 along b and 52.4 at 4° from [10−1], with a harmonic mean of 38.8."]}, "run_times": {"this_property": ["r²SCAN single point with band energies, 3 runs (7 atoms, 240 k-points): from 11 s (bands at 124 k-points) to 15 s (bands at 314 k-points) on 16 vCPUs (AMD EPYC), summing to 39 s.", "BoltzTraP2, band interpolation and Boltzmann transport, 2 runs (7 atoms): 2 s (5 bands, 124 irreducible k-points) and 2 s (6 bands, 314 irreducible k-points) on 4 vCPUs (AMD EPYC).", "Together these used 11 vCPU-minutes."]}}